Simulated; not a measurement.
{"formula": "Ba2Cu3ZnF14", "space_group": "C2/c", "property": "magnetic ground state among collinear orders", "method": {"name": "r²SCAN", "program": "dft", "known_error": "On insulators without a U in our tests, it told rightly whether a magnet has a net moment or is an antiferromagnet in 124 of 135, missed measured ordered moments by 0.4 μB on average, and gave an order to 9 of 22 that really have none. Its competing phases and elements may have used any of our builds. Put on one zero, their energies agreed within 0.13 meV per atom in nine of ten, but about one magnetic run in fifty ended in another state."}, "notes": ["The moments are spins alone, and a site's is that within a sphere whose radius is about 0.4 of its atom's shortest bond.", "A label such as Cu1 counts that element's sites, in the structure's order."], "caution": "Some of these results are doubtful; see the notes after them.", "structure": {"cell": {"a": 13.663, "b": 5.187, "c": 14.285, "beta": 91.36}, "sites": [["Ba", "8f", 0.1904, 0.4431, 0.1195], ["Cu", "4a", 0, 0, 0], ["Cu", "8f", 0.1166, 0.491, 0.3734], ["Zn", "4e", 0, 0.9407, 0.25], ["F", "8f", 0.0085, 0.3989, 0.6631], ["F", "8f", 0.0538, 0.0564, 0.1225], ["F", "8f", 0.0755, 0.305, 0.4815], ["F", "8f", 0.1142, 0.1956, 0.292], ["F", "8f", 0.1236, 0.2113, 0.954], ["F", "8f", 0.1664, 0.2998, 0.7768], ["F", "8f", 0.2455, 0.4261, 0.4151]], "relaxed_in": "r²SCAN", "starting_structure": "a calculated one from the Materials Project"}, "values": {"magnetic_order": "antiferromagnetic", "kind_of_order_is_decided_in_this_method": true, "net_moment_μB_per_formula_unit": 0.0, "site_moments_μB": {"Cu1": [0.88, -0.88], "Cu2": [1.15, -1.15], "F1": [0.11, -0.11], "F2": [0.07, -0.07], "F3": [0.03, -0.03], "F4": [0.1, -0.1], "F5": [0.14, -0.14], "F6": [0.12, -0.12], "F7": [0.12, -0.12]}, "list_of_orders": [{"order": "the ground state's order (spins opposed in all of the Cu1–Cu2 pairs at 3.53 Å, none of the Cu2–Cu2 pairs at 4.69 Å and half of the Cu1–Cu2 pairs at 5.51 Å)", "energy_meV_per_magnetic_atom": -13.0}, {"order": "spins opposed in all of the Cu1–Cu2 pairs at 3.53 Å, all of the Cu2–Cu2 pairs at 4.69 Å and half of the Cu1–Cu2 pairs at 5.51 Å", "energy_meV_per_magnetic_atom": -11.6}, {"order": "spins opposed in none of the Cu1–Cu2 pairs at 3.53 Å, all of the Cu2–Cu2 pairs at 4.69 Å and all of the Cu1–Cu2 pairs at 5.51 Å", "energy_meV_per_magnetic_atom": -1.3}, {"order": "parallel spins", "energy_meV_per_magnetic_atom": 0}]}, "ground_state": {"method": "r²SCAN", "program": "dft", "energy_above_hull_meV_per_atom": 19}, "notes_on_the_results": {"notes": ["By their coarse meshes of k-points, the list's energies can be several meV off.", "Started from a learned potential's guess instead, DFT relaxes the crystal into another form, with space group C2/c and 12.95 Å³ per atom, which is 4 meV per atom lower. That form is antiferromagnetic, with moments of up to 1.12 μB within atomic spheres.", "Spins are opposed in all of the Cu1–Cu2 pairs at 3.53 Å and in none at 3.59 Å.", "This is the lowest state found from 23 collinear starts. The list's distances and energies, per Cu, are from rougher runs with fewer k-points, on the structure relaxed from parallel spins. With the two compared states relaxed and with the full k-points, this state lies 15.4 meV per Cu below parallel spins. The list leaves out further states, from −1.1 up.", "Without a U, the gap in r²SCAN of a compound with moments on an open d shell can be several times too narrow."]}}